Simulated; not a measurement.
{"formula": "Cd2SnSiP4", "space_group": "I-4", "property": "point defect", "of": {"defect": "Si vacancy"}, "method": {"name": "r²SCAN supercell at one k-point, searched from several starting structures in PBEsol, corrected for its size, and set against HSE06's band edges", "program": "VASP 6.6.1, with our DFT code for the band edges and the permittivity, and pydefect 0.10.1 for the correction", "known_error": "This sort of defect wasn't checked systematically, but donors' levels deeper than 0.1 eV were 0.4 eV from measured ones on average, and anion vacancies' 0.6 eV; formation energies were 0.5 eV off for Schottky and Frenkel pairs, nearly all in halides, and a like calculation of neutral oxygen vacancies was 0.8 eV off."}, "notes": ["Charges from +4 to −4 were calculated, in a supercell of 48 atoms whose images lie 10.7 Å apart. There, at one mean-value k-point, away from Γ, VASP relaxed 54 defect structures with PBEsol, and then, with r²SCAN, the best at each charge that the defect held. A relaxation stops, often at its first step in the second functional, once it is predicted to gain under 4 meV more in the first or 8 meV in the second, and that gain is counted. One that runs out of steps may have up to 50 meV left. The size correction (after Kumagai and Oba) uses a static permittivity of 12.7 to 13.0 by axis.", "The remaining notes are on the crystal's structure and ground state.", "The gap in r²SCAN is typically 20 to 30% too narrow, by our tests."], "caution": "Some of these results are doubtful; see the notes after them.", "structure": {"cell": {"a": 5.81, "c": 11.054}, "sites": [["Cd", "2a", 0, 0, 0], ["Cd", "2c", 0, 0.5, 0.25], ["Sn", "2b", 0, 0, 0.5], ["Si", "2d", 0, 0.5, 0.75], ["P", "8g", 0.2231, 0.2709, 0.6338]], "relaxed_in": "r²SCAN", "starting_structure": "a calculated one, made by putting other elements into a structure from the Materials Project or the Crystallography Open Database and relaxing it with the learned potential PET-OMat"}, "values": {"host_band_gap_eV": 1.95, "stable_charges": [2, 1, 0, -1, -2], "transition_levels": [{"charges": "+2/+1", "above_valence_band_eV": 0.16, "below_conduction_band_eV": 1.79}, {"charges": "+1/0", "above_valence_band_eV": 0.47, "below_conduction_band_eV": 1.49}, {"charges": "0/-1", "above_valence_band_eV": 1.73, "below_conduction_band_eV": 0.23}, {"charges": "-1/-2", "above_valence_band_eV": 1.74, "below_conduction_band_eV": 0.22}], "formation_energy_with_fermi_level_at_valence_band_top_eV": {"+4": 1.44, "+3": 1.41, "+2": 0.9, "+1": 1.06, "0": 1.53, "-1": 3.25, "-2": 4.99, "-3": 7.3, "-4": 9.12}, "formation_energy_with_fermi_level_in_mid_gap_eV": 1.53, "growth_for_these_energies": {"favours_the_defect": "most", "chemical_potentials_from_elements_at_0_K_eV": {"Si": -0.55}, "in_equilibrium_with": ["solid CdSiP₂ from the Materials Project", "solid CdP₂ from the Materials Project"]}, "opposite_growth": {"chemical_potentials_from_elements_at_0_K_eV": {"Si": -0.45}, "in_equilibrium_with": ["elemental Sn", "solid CdSiP₂ from the Materials Project", "solid CdSnP₂ from the Materials Project"], "adds_to_formation_energy_eV": 0.1}, "unpaired_electrons": {"+2": 0, "+1": 1, "0": 0, "-1": 1, "-2": 0}, "capture_of_a_carrier": {"charge_before": 1, "captures": "electron", "zero_phonon_line_eV": 1.49, "relaxation_energy_eV": 0.17, "mean_phonon_energy_meV": 32, "huang_rhys_factor": 5.3, "classical_barrier_to_nonradiative_capture_eV": 2.53, "emission_peak_if_radiative_eV": 1.32, "emission_width_at_300_K_eV": 0.23}}, "ground_state": {"method": "r²SCAN", "program": "our DFT code", "energy_above_hull_meV_per_atom": 4, "magnetic_order": "none"}, "notes_on_the_results": {"notes": ["Aligned by the mean electrostatic potential, HSE06's valence-band top lies 0.27 eV below r²SCAN's, and its conduction-band bottom 0.11 eV above r²SCAN's, whose gap is 1.57 eV with the supercell's settings. These values leave out spin–orbit coupling, which hardly changes the ground state's gap. Unless it is said below, a deep level stays put while those edges move, so its depth changes by that edge's shift.", "At a charge of −2, one P atom nearby moves 2.2 Å, into the empty site, and then has 3 P at 2.22 to 2.26 Å. At a charge of −1, with one unpaired electron and 63% of the atoms' spin on two Cd, one Sn and three P, one P atom nearby moves 2.2 Å, into the empty site, and then has 3 P at 2.21 to 2.24 Å. At a charge of 0, one P atom nearby moves 2.2 Å, into the empty site, and then has 3 P at 2.20 to 2.24 Å. At a charge of +1, with one unpaired electron and 64% of the atoms' spin on one Sn and four P, one P atom nearby moves 2.3 Å, into the empty site, and then has 3 P at 2.20 Å. At a charge of +2, one P atom nearby moves 2.2 Å, into the empty site, and then has 3 P at 2.20 to 2.22 Å.", "At a charge of −4 it or the atoms near it can rearrange, but the best such structure that was found misses being stable by 0.22 eV where it comes nearest: its 4 nearest P (at first 2.26 Å away) move about 0.2 Å inwards.", "These energies put the crystal 4 meV per atom above its competing phases of other formulas, which is within the functional's error, so it is taken as level with them, which narrows the chemical potentials' range or fixes them.", "At a charge of +1 the defect can capture an electron from the conduction-band bottom, which frees 1.49 eV. The atoms then move, by 2.2 amu^½ Å in mass-weighted distance, and give 0.17 eV to phonons, so the emission peaks at 1.32 eV. Of that relaxation, 0.04 eV is the correction for the cell's size, mostly for the ions' polarisation beyond it. The motion and its forces are only those within the cell. By the forces that set off that motion, the phonons' mean energy is 32 meV, and so the Huang–Rhys factor is 5.3. That makes the band 0.17 eV wide at half its height in the cold, and 0.23 eV at 300 K. The two states' parabolas cross 2.5 eV up, which is the classical barrier to capture without light. Any error in HSE06's gap passes into these energies. Stiff modes rule the phonons' mean energy, so the Huang–Rhys factor is a lower bound. In our tests in GaN, this method's emission peaks were 0.15 to 0.9 eV too low.", "At a charge of −2 or above, the vacancy's holes can bond the anions around it in many ways. So further starting structures brought those anions together, or moved one towards the empty site. The most promising new structures, if any, were also relaxed in r²SCAN, and count where it finds them clearly lower. A still lower one isn't ruled out. That near the valence-band top, and at so high a charge, (+2/+1) may not lie in the gap at all, given the error of the correction for the cell's size. That near the conduction-band bottom, and at so high a charge, (−1/−2) may not lie in the gap at all, given the error of the correction for the cell's size.", "At a charge of +4 and +3, where it isn't stable, the last carriers may be the band's own, which only so small a cell holds near the defect. The size correction reaches 2.9 eV, so the energy at a charge of −3 and −4 is less sure. The level (+2/+1) lies inside r²SCAN's own valence band, and would leave the gap if it moved with that edge to HSE06's. The charge −1 is stable by only 0.01 eV, which is within this method's error, so it may not be stable at all. At a charge of −2, −1, 0, +1 and +2 it has in effect become P on Si's site beside a vacancy of P. No barrier to that change was calculated, so a plain vacancy may persist, with other levels. Only the nearest neighbours are listed, so longer bonds may be left out."]}, "run_times": {"this_property": ["Our DFT code, r²SCAN single point (8 atoms, 4×4×4 k-mesh): 9 s on 4 vCPUs (AMD EPYC).", "Our DFT code, HSE06 single point with band energies (8 atoms, 4×4×4 k-mesh, bands at 2 k-points): 47 s on 16 vCPUs (AMD EPYC).", "Our DFT code, r²SCAN single point with band energies (8 atoms, 5×5×5 k-mesh, bands at 4 k-points): 9 s on 4 vCPUs (AMD EPYC).", "Our DFT code, r²SCAN DFPT Γ-point phonons, permittivity and Born charges with their ground state (8 atoms, 75 k-points, 7×7×7 k-mesh for the density and further k-points of its own for the field's response): 45 s on 16 vCPUs (AMD EPYC).", "pydefect, finite-size charge corrections, 58 runs: 2 to 3 s each on 4 vCPUs, summing to 2.0 min.", "Its runs, timed or not, include those on the perfect crystal, and any on an element, but not those behind its hull of competing phases."]}}